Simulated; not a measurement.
{"formula": "Na5NpO6", "space_group": "C2/m", "property": "Bader charges", "method": {"name": "r²SCAN, with Bader's analysis of the density", "program": "our DFT code", "known_error": "In our tests on over 100 crystals, our DFT code's and VASP's mean charges of an element differed by 0.01 e in the median, and by about 0.3 e at most, in perchlorates, where our DFT code's match a calculation with all the electrons."}, "notes": ["Sites are numbered by element in the order of the structure's list, and are given only where an element's atoms differ by 0.05 e or more.", "A Bader charge is not an oxidation state: in a salt it's usually smaller, and in an alloy it also counts how the atoms share the space.", "Our own script averages the atoms' charges, and gives any maximum of the density on a bond between two like atoms of a non-metal or metalloid to those atoms.", "The values leave out spin–orbit coupling.", "The remaining notes are on the crystal's structure and ground state.", "Where empty 5f levels set the gap, that in r²SCAN can be far narrower than a hybrid functional's, and we haven't tested it against measurement.", "With spin–orbit coupling a gap in r²SCAN is usually too narrow, so it needn't be nearer the real one than the gap without."], "values": {"mean_charges_e": {"Na": 0.87, "Np": 2.85, "O": -1.2}, "charges_of_unlike_sites_e": {"O1": -1.17, "O2": -1.22}, "mean_basin_volumes_Å3": {"Na": 8.1, "Np": 13.2, "O": 16.7}}, "structure": {"cell": {"a": 5.783, "b": 9.939, "c": 5.712, "beta": 110.32}, "sites": [["Na", "2a", 0, 0, 0], ["Na", "4g", 0, 0.3238, 0], ["Na", "4h", 0, 0.1667, 0.5], ["Np", "2d", 0, 0.5, 0.5], ["O", "4i", 0.2887, 0, 0.712], ["O", "8j", 0.2187, 0.3552, 0.7238]], "relaxed_in": "r²SCAN", "starting_structure": "a measured one from the Crystallography Open Database"}, "ground_state": {"method": "r²SCAN", "program": "our DFT code", "energy_above_hull_meV_per_atom": 0, "magnetic_order": "none"}, "run_times": {"this_property": ["Our DFT code, r²SCAN single point with Bader charges (12 atoms, 294 k-points): 25 s on 4 vCPUs (AMD EPYC)."]}}